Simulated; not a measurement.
{"material": "amorphous La₄₁Al₂₈Hf₁₇Si₁₄ oxide", "nominal_atomic_percent": {"Al": 10.55, "Hf": 6.4, "La": 15.44, "O": 62.34, "Si": 5.27}, "how_its_cells_were_made": "The learned potential PET-MAD-S 1.6 cooled 6 melts of about 100 atoms (starting temperature 3500 to 3900 K) at 76 to 87 K/ps, with its pressure corrected to DFT's, to 45% of their starting temperature, and then to 300 K in a few ps. VASP, in r²SCAN+rVV10 without spin, then relaxed each glass's atoms and volume at 0 K. Springs kept the hot anions from pairing. So fast a quench leaves more disorder than a real glass has, and the composition may really crystallise or unmix.", "cell": "Number 2 of 6. One cell's values scatter about the glass's.", "atoms_in_the_cell": {"Al": 10, "Hf": 7, "La": 16, "O": 63, "Si": 5}, "structure": {"method": "A learned potential's quench, last relaxed in r²SCAN+rVV10 by our DFT code.", "cubic_cell_side_angstrom": 11.218, "positions_angstrom": {"Al": [[4.94, 3.16, 3.21], [7.59, 1.55, 2.47], [8.19, 6.81, 1.91], [8.27, 5.17, 6.71], [10.04, 10.0, 9.05], [7.63, 4.55, 3.67], [5.32, 5.09, 5.75], [7.76, 7.19, 4.92], [10.34, 7.85, 0.01], [8.99, 3.79, 1.02]], "Hf": [[5.07, 10.91, 2.78], [10.87, 1.19, 0.94], [1.95, 5.72, 5.44], [1.83, 0.32, 3.06], [5.87, 3.12, 8.4], [1.71, 0.17, 8.64], [2.18, 4.07, 8.74]], "La": [[11.14, 8.03, 3.51], [3.2, 9.39, 5.56], [1.83, 9.43, 0.22], [6.56, 8.85, 11.1], [7.59, 0.95, 10.55], [10.19, 2.45, 8.37], [0.76, 7.64, 8.24], [1.66, 4.42, 1.41], [3.48, 1.6, 0.12], [7.45, 9.05, 7.58], [5.73, 4.47, 0.42], [4.77, 6.89, 2.94], [7.44, 1.84, 5.83], [10.87, 10.99, 5.83], [10.72, 3.33, 4.29], [2.99, 2.08, 6.0]], "O": [[6.54, 5.94, 4.58], [10.24, 6.74, 9.83], [8.42, 10.0, 9.65], [3.6, 5.95, 1.03], [9.04, 0.81, 1.73], [0.17, 4.38, 9.53], [6.17, 10.8, 1.07], [9.89, 1.49, 10.45], [5.41, 1.35, 7.23], [5.16, 6.23, 7.15], [1.43, 0.53, 10.64], [3.84, 5.92, 4.92], [6.49, 6.88, 1.43], [7.14, 8.83, 4.98], [8.11, 6.91, 6.6], [2.01, 9.45, 8.88], [8.54, 5.09, 2.16], [7.55, 2.78, 1.01], [8.76, 7.9, 0.7], [3.36, 10.97, 1.65], [3.75, 3.38, 1.95], [6.38, 4.94, 9.23], [4.89, 10.01, 7.06], [4.11, 8.31, 0.13], [8.77, 7.27, 3.5], [0.8, 1.36, 4.41], [6.74, 4.17, 6.66], [8.07, 2.77, 3.7], [3.64, 0.45, 4.19], [8.21, 10.86, 6.09], [0.45, 10.72, 1.77], [4.63, 9.09, 3.56], [5.74, 1.68, 2.72], [0.95, 5.64, 3.64], [1.5, 1.96, 1.74], [1.33, 7.64, 5.74], [4.83, 3.44, 4.96], [10.88, 0.15, 8.29], [10.05, 9.01, 7.58], [1.5, 2.31, 8.12], [2.0, 11.16, 6.61], [6.37, 7.59, 9.11], [9.56, 9.82, 4.17], [2.71, 3.73, 10.62], [3.7, 0.56, 8.96], [6.05, 4.44, 2.73], [1.39, 9.84, 4.11], [6.07, 10.73, 9.22], [10.54, 3.22, 1.61], [7.19, 11.2, 3.72], [10.95, 9.21, 10.31], [9.8, 1.99, 6.06], [0.29, 7.68, 1.31], [1.83, 5.66, 7.53], [9.36, 4.88, 8.06], [1.94, 7.03, 10.42], [7.72, 2.18, 8.37], [5.55, 2.51, 10.28], [4.27, 6.12, 9.73], [8.86, 4.77, 5.08], [9.0, 4.56, 10.68], [3.96, 3.63, 7.82], [1.45, 3.78, 5.58]], "Si": [[8.05, 10.13, 4.61], [9.96, 5.19, 9.56], [5.56, 6.26, 8.7], [3.45, 6.89, 10.91], [5.0, 0.01, 8.13]]}}, "density": {"method": "The volume that VASP's r²SCAN+rVV10 gave after the learned potential's quench.", "known_error": "It was 4% from the measured density (root mean square) in 45 oxide glasses and dense films.", "g_per_cm3": 5.75}, "thermal_conductivity": {"method": "Calculated by the harmonic theory of Allen and Feldman, in r²SCAN+rVV10 without spin, by our plane-wave PAW DFT code. That relaxed the cell's atoms again at its volume, to 0.003 eV/Å, and found its force constants by perturbation theory, at 500 eV and Γ. They were interpolated to 4×4×4 wavevectors, with the long-ranged forces of the Born charges. A mode's diffusivity sums its couplings to the others by the heat flux, and we gave that sum's delta function a Gaussian's standard deviation of 1.1 meV, which is four spacings of the lower half of the modes. The modes have Bose–Einstein statistics, and the structure is frozen at every temperature. Anharmonicity, the long free paths of sound waves, any electrons' heat and a film's interfaces are left out.", "known_error": "It usually reads low, and it failed its check on films. For about 55 bulk oxide glasses at room temperature, it gave a median 0.8 of the measured value, and 0.65 to 1.1 for eight in ten. About a quarter of those were measured as diffusivities, which we multiplied by our own heat capacities. For 19 oxide and nitride films the median was 0.8 too, but that range was 0.5 to 1.6, and it predicted the changes between one laboratory's films no better than assuming none. In–Zn and In–Ga–Zn oxides read 0.45 to 0.75, and no oxide of Hf or Zr could be checked. Other temperatures are nearly unchecked, and the cold values can be much lower still, as Si₃N₄'s was at 100 K.", "at_300_k_w_per_m_k": 0.761, "along_x_y_and_z_at_300_k_w_per_m_k": [0.669, 0.758, 0.854], "by_temperature_w_per_m_k": {"100 K": 0.387, "150 K": 0.532, "200 K": 0.636, "250 K": 0.709, "300 K": 0.761, "400 K": 0.824, "500 K": 0.859, "600 K": 0.88}}, "dielectric_response": {"method": "Perturbation theory in r²SCAN+rVV10 by our DFT code, on a shifted 2×2×2 mesh, with the ions' part from the harmonic modes at Γ. One soft mode can dominate that part in a cell.", "known_error": "These weren't themselves checked against measurements. In 356 oxide cells both constants were a median 2% above those of a method in VASP, whose static constant erred by about 25% against measured oxides. That one was 1.6 to 1.8 times too high for five of nine films with much La or Zr, and only 0.4 to 0.6 of the four highest measured constants, those of Nb₂O₅, SrTa₂O₆, LaLuO₃ and a bismuth borate.", "electronic_dielectric_constant": 3.63, "static_dielectric_constant": 15.8, "mean_born_charges_e": {"Al": 2.83, "Hf": 4.64, "La": 4.04, "O": -2.25, "Si": 3.23}}, "run_times": ["r²SCAN+rVV10 relaxation, perturbation theory with a field and Allen–Feldman sums in our DFT code (101 atoms): 647 s on 16 vCPUs (AMD EPYC)."]}